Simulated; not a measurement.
{"formula": "Sc6RuCu", "space_group": "I4/mmm", "property": "Bader charges", "method": {"name": "r²SCAN, with Bader's analysis of the density", "program": "our DFT code", "known_error": "In our tests on over 100 crystals, our DFT code's and VASP's mean charges of an element differed by 0.01 e in the median, and by about 0.3 e at most, in perchlorates, where our DFT code's match a calculation with all the electrons."}, "notes": ["Sites are numbered by element in the order of the structure's list, and are given only where an element's atoms differ by 0.05 e or more.", "A Bader charge is not an oxidation state: in a salt it's usually smaller, and in an alloy it also counts how the atoms share the space.", "Our own script averages the atoms' charges, and gives any maximum of the density on a bond between two like atoms of a non-metal or metalloid to those atoms.", "Electrons between the atoms, as in an electride, count as an atom's unless the density has a maximum there.", "The remaining notes are on the crystal's structure and ground state.", "r²SCAN can give a metal moments that are too large, or that the real one lacks, and can choose the wrong order."], "structure": {"cell": {"a": 4.615, "c": 15.734}, "sites": [["Sc", "4e", 0, 0, 0.2472], ["Sc", "8g", 0, 0.5, 0.0983], ["Ru", "2a", 0, 0, 0], ["Cu", "2b", 0, 0, 0.5]], "relaxed_in": "r²SCAN", "starting_structure": "a calculated one from the Alexandria database"}, "values": {"mean_charges_e": {"Sc": 0.72, "Ru": -2.68, "Cu": -1.65}, "charges_of_unlike_sites_e": {"Sc1": -0.1, "Sc2": 1.13}, "mean_basin_volumes_Å3": {"Sc": 18.6, "Ru": 32.1, "Cu": 24.1}}, "ground_state": {"method": "r²SCAN", "program": "our DFT code", "energy_above_hull_meV_per_atom": 70, "magnetic_order": "antiferromagnetic"}, "run_times": {"this_property": ["Our DFT code, r²SCAN single point with Bader charges (16 atoms, 288 k-points, spin-polarised): 41 s on 16 vCPUs (AMD EPYC)."]}}